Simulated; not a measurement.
{"formula": "Sc3Pd2AuIn3", "space_group": "P-62m", "property": "Bader charges", "method": {"name": "r²SCAN, with Bader's analysis of the density", "program": "our DFT code", "known_error": "In our tests on over 100 crystals, our DFT code's and VASP's mean charges of an element differed by 0.01 e in the median, and by about 0.3 e at most, in perchlorates, where our DFT code's match a calculation with all the electrons."}, "notes": ["A Bader charge is not an oxidation state: in a salt it's usually smaller, and in an alloy it also counts how the atoms share the space.", "Our own script averages the atoms' charges, and gives any maximum of the density on a bond between two like atoms of a non-metal or metalloid to those atoms.", "Electrons between the atoms, as in an electride, count as an atom's unless the density has a maximum there.", "The values leave out spin–orbit coupling."], "structure": {"cell": {"a": 7.725, "c": 3.429}, "sites": [["Sc", "3f", 0.3916, 0, 0], ["Pd", "2d", "1/3", "2/3", 0.5], ["Au", "1a", 0, 0, 0], ["In", "3g", 0.7148, 0, 0.5]], "relaxed_in": "r²SCAN", "starting_structure": "a calculated one from the Open Quantum Materials Database"}, "values": {"mean_charges_e": {"Sc": 1.58, "Pd": -1.48, "Au": -1.36, "In": -0.14}, "mean_basin_volumes_Å3": {"Sc": 11.8, "Pd": 25.3, "Au": 24.6, "In": 22.1}}, "ground_state": {"method": "r²SCAN", "program": "our DFT code", "energy_above_hull_meV_per_atom": 33, "magnetic_order": "none"}, "run_times": {"this_property": ["Our DFT code, r²SCAN single point with Bader charges (9 atoms, 686 k-points): 40 s on 4 vCPUs (AMD EPYC)."]}}